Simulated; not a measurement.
{"formula": "CrO2", "space_group": "P4_2/mnm", "property": "relaxed structure and ground state", "method": {"name": "r²SCAN+U (U = 1 eV on Cr)", "program": "dft", "in_general": "The crystal is relaxed with density functional theory in a plane-wave PAW code, using r²SCAN+U, with spin. That is r²SCAN, a meta-GGA functional, with Dudarev's U of 1.4 eV on Ti, 1 eV on V, 1 eV on Cr, 1.7 eV on Mn, 2.5 eV on Fe, 2.3 eV on Co, 2.4 eV on Ni, 2.7 eV on Mo and 3 eV on W. DFT starts from a learned potential's guess (PET-MAD or PET-OMat) where that lies near the starting structure, and from the starting structure too where the guess goes far. A few collinear magnetic orders are tried wherever a moment survives, and the relaxation keeps the starting symmetry unless such an order, or an order of the orbitals, lowers it. All this is at 0 K, for perfectly ordered crystals, without zero-point energy, spin–orbit coupling or long-range dispersion forces. Each U acts on the metal's d orbitals, made orthogonal to its neighbours' orbitals. Shinagawa et al. fitted the values to oxides' enthalpies and cathodes' voltages (2026, arXiv:2611.35542), and we refitted V's and Fe's to measured enthalpies, since theirs act on other orbitals and are too strong on these. With a U the d electrons can settle in several states. So where a magnetic ion's electrons have a choice of orbitals, or a magnet has little or no gap, the DFT code searches for the lowest state within the cell. Where its orbitals have less symmetry than the crystal, the atoms are free to follow. Bonding puts some charge into orbitals that are formally empty, most often under 0.4 of an electron for each orbital and spin, but up to about 0.75 in those that point at the anions around trivalent or tetravalent Mn or Ni. So a d shell's printed occupations add up to more than its ion's count, by about 0.3 for a divalent ion in an oxide, 1 for a trivalent one, 2 for a tetravalent one, and 2 to 4.5 where it is formally empty.", "caveats": ["The reference energies of O₂, F₂, Cl₂ and each metal with a U, and most values of U, were fitted to measured formation enthalpies, which may have included this crystal's."]}, "caution": "Some of these results are doubtful; see the notes after them.", "structure": {"cell": {"a": 4.41, "c": 2.925}, "sites": [["Cr", "2a", 0, 0, 0], ["O", "4f", 0.3025, 0.3025, 0]], "relaxed_in": "r²SCAN+U (U = 1 eV on Cr)", "starting_structure": "a measured one from the Crystallography Open Database", "before_relaxation": {"space_group": "P4_2/mnm", "cell": {"a": 4.421, "c": 2.917}, "sites": [["Cr", "2a", 0, 0, 0], ["O", "4f", 0.301, 0.301, 0]]}}, "values": {"volume_Å3_per_atom": 9.48, "density_g_per_cm3": 4.9, "formation_energy_eV_per_atom": -2.077, "band_gap_eV": 0.0, "magnetic_order": "ferromagnetic", "net_spin_moment_μB_per_formula_unit": 2.0, "largest_atomic_spin_moment_μB": 1.91}, "measured": ["Measured at an unlisted temperature: a = 4.421 Å and c = 2.917 Å (Baur and Khan, Acta Crystallographica B, 1971; COD 9007540). The relaxed volume is 0.2% smaller. In the measured cell, the relaxed fractional coordinates put every atom within 0.01 Å of its measured place."], "notes_on_the_results": {"notes": ["Relaxed CrO₂: space group P4_2/mnm, 6 atoms in the primitive cell, 9.48 Å³ per atom, 4.90 g/cm³", "Neighbours: Cr has 6 O (2 at 1.89 and 4 at 1.91 Å) [CrO₆ octahedron, angles 80 to 100°]. O has 3 Cr (1 at 1.89 and 2 at 1.91 Å). The shortest Cr–Cr distance is 2.93 Å.", "Formation energy: −2.077 eV per atom, from Cr's fitted energy and O₂'s fitted energy.", "Magnetism: ferromagnetic, with a net moment of 2.00 μB per formula unit (μ₀M = 0.820 T). The moments within atomic spheres, whose radii are about 0.4 of each atom's shortest bond and so grow with it, are Cr 1.91, O −0.16 μB.", "This is the lowest state found from 16 collinear starts. On the structure relaxed from parallel spins, rougher runs with fewer k-points give the states these energies in meV per Cr, by the share of Cr–Cr pairs that are opposed: parallel, 0; half at 2.93 Å, 1/4 at 3.44 Å and none at 4.41 Å, +85; half at 2.93 Å, 1/4 at 3.44 Å and 1/4 at 4.41 Å, +90; none at 2.93 Å, half at 3.44 Å and half at 4.41 Å, +107; all at 2.93 Å, half at 3.44 Å and all at 4.41 Å, +183. With each relaxed and with the full k-points, the best other state of short period (all at 2.93 Å, half at 3.44 Å and half at 4.41 Å) lies 167 meV per Cr higher. An order that turns over less often, as with two layers up and two down, or unevenly, as with one spin in four, lies closer to parallel spins, at +75 meV per Cr with the full k-points, but isn't counted as the best other state. At least one more order whose period is longer than the shortest in its direction lies closer too, and isn't counted either. The list leaves out further states, from +177 up.", "Occupations of the d shells' natural orbitals, out of 1 for each spin, with U = 1 eV on Cr: Cr, majority 0.97, 0.86, 0.64, 0.41, 0.38 and minority 0.30 × 2, 0.14, 0.13, 0.10.", "These electrons may settle in several states, and this is the lowest that a search found in this cell.", "Band gap (r²SCAN+U): none, so it is a metal. Its electrons could fill whole bands, but these overlap the next by at least 0.84 eV. The density of states at the Fermi level, averaged over about 0.1 eV, is 0.14 per eV per atom. Its spin polarisation is 100%, in favour of the majority spin. It is a half-metal: the minority spin has a gap of 2.99 eV, with the Fermi level 0.93 eV above the gap's lower edge."]}, "run_times": {"this_calculation": ["r²SCAN+U single point, 34 runs: from 2 s (6 atoms, 300 k-points, light settings) to 34 s (6 atoms, 300 k-points, spin-polarised, light settings) on 4 vCPUs, summing to 5.8 min.", "r²SCAN+U single point, 4 runs (spin-polarised): from 12 s to 55 s (both of those: 12 atoms, 780 k-points) on 16 vCPUs, summing to 2.1 min.", "r²SCAN+U search for the lowest filling of the orbitals, 2 runs (6 atoms, 54 k-points, spin-polarised, light settings): 2 s each on 4 vCPUs (Intel Xeon).", "r²SCAN+U relaxation (6 atoms, 648 k-points, spin-polarised, 6 steps): 46 s on 4 vCPUs (Intel Xeon).", "r²SCAN+U relaxation, 3 runs (spin-polarised): from 37 s (12 atoms, 350 k-points, 8 steps) to 87 s (24 atoms, 196 k-points, 7 steps) on 16 vCPUs, summing to 3.1 min.", "r²SCAN+U single point with band energies (6 atoms, 1,536 k-points, bands at 344 k-points, spin-polarised): 9 s on 16 vCPUs (Intel Xeon).", "r²SCAN+U single point with band energies (6 atoms, 1,536 k-points, bands at 8 k-points, spin-polarised): 20 s on 4 vCPUs (Intel Xeon).", "Together these used 1.9 vCPU-hours."]}}